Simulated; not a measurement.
{"material": "TaPd₂ on ZnO(10-10)", "family": "contacts to zinc oxide and gallium oxide", "design": {"semiconductor": "ZnO", "face": "(10-10)", "contact": "TaPd2"}, "name": "TaPd₂ on ZnO(10-10)", "semiconductor": "ZnO", "semiconductor_face": "(10-10)", "contact": "TaPd2", "contact_structure": "relaxed from COD 1523675", "contact_space_group": "Immm", "spin": "none, so any magnetic order is left out", "terminating_element": null, "segregated_element": null, "method": "Periodic cells of alternating semiconductor and contact, each with two interfaces and its own orientation of the contact, which takes the strain. The learned potential PET-MAD chose each cell's endings and arrangement. Our DFT code then relaxed all but the semiconductor's middle in r²SCAN (PAW, 480 eV). A barrier joins r²SCAN's Fermi level to the bulk's HSE06 band edges through the electrostatic potential in that middle, with spin–orbit coupling in the valence edge. It and the interface energy are means of the cell's two interfaces. The interface energy is against the bulk semiconductor and the strained contact, whose strain energy is the learned potential's, at the chemical potentials given, which are in the middle of any range that is left free, and against the pure element for any added atoms. That with no reservoir has each cell at the potentials that favour it least, of those that the two crystals allow. A relaxation has settled once its forces are under 0.12 eV/Å and the next step promises under 0.03 eV, or once they are under 0.35 eV/Å and two steps have gained under 0.03 eV.", "check_against_measurements": {"summary": "This method failed its comparison with measurements on such contacts. Against published electron barriers of 28 contacts on ZnO and β-Ga₂O₃, it was 0.57 eV off (root mean square), and 0.28 eV too low on average. The difference between two contacts was 0.75 eV off, which is worse than the 0.25 eV of predicting none, as it makes barriers vary with the metal far more than measured ones do. Compounds and interface energies are unchecked. That comparison came before the search was made to favour stoichiometric faces, and a rerun of most of its cases was still worse than predicting none. The calculated gaps of ZnO and β-Ga₂O₃ are only 2.50 and 4.19 eV, against a measured 3.35 (as quoted in Allen's thesis, University of Canterbury, 2008) and 4.88 (as quoted by Mock et al., Physical Review B 96, 245205, 2017), so hole barriers are probably too low. So these values are this method's, and aren't known to be a real contact's.", "properties": {}}, "notes": ["every interface is clean and at 0 K; the search lets the outer 3 to 4 Å of each crystal mix, which for a reactive metal can take up most or all of the contact, as that may be only 11 Å thick", "the search is short and can miss the lowest arrangement, and the barriers have no image lowering or band bending", "the k-mesh is shifted to leave out the zone's centre, so states at a band's very edge aren't sampled; a negative barrier means that the Fermi level lies in the band, and its size is rough", "VASP supplied the band edges' small steps from the k-mesh to the true extrema, and the spin–orbit shift", "in choosing the cells, any more or less O than a stoichiometric face has was priced at whichever end of the semiconductor's range of chemical potentials favours it least"], "caution": "Some of these results are doubtful; see the notes after them.", "electron_barrier_eV": -0.08, "hole_barrier_eV": 2.58, "hse06_band_gap_eV": 2.5, "interface_energy_J_per_m2": 0.85, "interface_energy_with_no_reservoir_J_per_m2": 1.06, "values_are": "means over the cells", "cells_without_a_result": 0, "barrier_standard_error_eV": 0.19, "barrier_standard_error_is": "from the 0.27 eV by which such a contact's cells usually scatter", "chemical_potentials_against_the_elements_eV": {"Zn": -1.64, "O": -1.64, "Ta": -0.7, "Pd": -0.35}, "cells": [{"contact_face": "(011)", "contact_strains_percent": [0.2, -5.2], "area_angstrom2": 50.8, "formula": "O47Pd32Ta15Zn46", "electron_barrier_eV": -0.13, "hole_barrier_eV": 2.63, "interface_energy_J_per_m2": 0.55, "k_mesh": [4, 4, 1], "largest_force_eV_per_angstrom": 0.08, "relaxation_settled": true, "thickest_mixed_layer_angstrom": 1.4, "contact_atoms": 47, "contact_atoms_over_3.6_angstrom_from_the_semiconductors": 28, "structure_from_the_learned_potential": {"lattice_angstrom": [[-3.239, 5.226, 0.0], [-6.478, -5.226, 0.0], [2.335, -0.346, 36.377]], "species": ["Pd", "Pd", "Pd", "Pd", "Pd", "Pd", "Pd", "Pd", "Zn", "Zn", "Ta", "Zn", "O", "O", "O", "O", "O", "Zn", "O", "Zn", "Zn", "Zn", "O", "O", "Zn", "O", "Zn", "O", "O", "O", "Zn", "Zn", "Zn", "Zn", "O", "Zn", "O", "Zn", "O", "Zn", "O", "Zn", "O", "Zn", "O", "Zn", "O", "Zn", "O", "Zn", "O", "Zn", "O", "Zn", "O", "Zn", "O", "Zn", "O", "Zn", "O", "Zn", "O", "Zn", "O", "Zn", "O", "Zn", "O", "Zn", "O", "Zn", "O", "Zn", "O", "Zn", "O", "Zn", "O", "Zn", "O", "Zn", "Zn", "Zn", "O", "O", "O", "Zn", "O", "O", "O", "Zn", "Zn", "Zn", "Zn", "Zn", "O", "O", "O", "O", "O", "Ta", "Ta", "Zn", "Pd", "Pd", "Pd", "Pd", "Pd", "Pd", "Pd", "Pd", "Ta", "Ta", "Ta", "Ta", "Pd", "Pd", "Pd", "Pd", "Pd", "Pd", "Pd", "Pd", "Ta", "Ta", "Ta", "Ta", "Pd", "Pd", "Pd", "Pd", "Pd", "Pd", "Pd", "Pd", "Ta", "Ta", "Ta", "Ta"], "cartesian_positions_angstrom": [[-1.542, -0.579, -13.733], [-5.63, 1.966, -13.721], [-7.211, -3.197, -13.692], [-6.402, -0.611, -13.634], [-8.019, 1.32, -12.501], [-8.838, -1.352, -12.484], [-3.162, 1.237, -12.456], [-4.032, -1.302, -12.435], [-4.777, 3.256, -11.749], [-0.664, 0.692, -11.491], [-4.698, 0.323, -10.363], [-8.056, -0.124, -10.342], [-8.038, -2.052, -10.237], [-4.829, -1.592, -10.051], [-4.844, 2.417, -10.048], [-6.418, -4.565, -9.497], [-6.449, 0.548, -9.41], [-6.417, -2.614, -9.367], [-3.258, 0.492, -9.231], [-3.354, -2.581, -9.25], [-3.038, 2.583, -9.239], [-3.272, 5.242, -7.599], [-6.467, -2.022, -7.482], [-3.236, 3.25, -7.45], [-6.484, -0.065, -7.414], [-3.249, -2.047, -7.409], [-3.219, -0.092, -7.309], [-8.124, 0.587, -6.596], [-1.593, 0.628, -6.558], [-4.869, 0.603, -6.54], [-1.609, 2.614, -6.514], [-4.832, 2.582, -6.51], [-4.89, -2.669, -6.491], [-4.862, -0.003, -4.629], [-4.86, -1.98, -4.672], [-1.609, 0.005, -4.652], [-4.858, 3.251, -4.677], [-8.104, 0.006, -4.669], [-8.094, -1.973, -4.676], [-6.478, -2.605, -3.74], [-6.478, -4.585, -3.74], [-3.239, -2.605, -3.74], [-6.478, 0.64, -3.74], [-3.239, 2.62, -3.74], [-3.239, 0.64, -3.74], [-3.239, 0.008, -1.87], [-3.239, -1.973, -1.87], [-6.478, -5.218, -1.87], [-3.239, 3.253, -1.87], [-6.478, 0.008, -1.87], [-6.478, -1.973, -1.87], [-4.858, -2.605, -0.935], [-8.097, 0.64, -0.935], [-4.858, 2.62, -0.935], [-4.858, 0.64, -0.935], [-8.097, -2.605, -0.935], [-1.619, 0.64, -0.935], [-1.619, 0.008, 0.935], [-4.858, 3.253, 0.935], [-8.097, 0.008, 0.935], [-8.097, -1.973, 0.935], [-4.858, 0.008, 0.935], [-4.858, -1.973, 0.935], [-3.239, -2.605, 1.87], [-6.478, 0.64, 1.87], [-3.239, 2.62, 1.87], [-3.239, 0.64, 1.87], [-6.478, -2.605, 1.87], [-6.478, -4.585, 1.87], [-6.478, -5.218, 3.74], [-3.239, 3.253, 3.74], [-6.478, 0.008, 3.74], [-6.478, -1.973, 3.74], [-3.239, 0.008, 3.74], [-3.239, -1.973, 3.74], [-4.856, 2.604, 4.628], [-4.862, 0.628, 4.686], [-8.095, -2.625, 4.638], [-1.616, 0.63, 4.686], [-4.864, -2.591, 4.659], [-8.094, 0.654, 4.649], [-8.027, -0.063, 6.444], [-1.59, -0.003, 6.539], [-4.923, 0.012, 6.55], [-4.833, 3.246, 6.536], [-4.923, -1.97, 6.581], [-8.072, -2.039, 6.577], [-3.248, -2.552, 7.331], [-3.249, 0.588, 7.398], [-6.389, -4.714, 7.418], [-6.528, 0.706, 7.43], [-3.236, 2.567, 7.393], [-6.481, -2.727, 7.48], [-9.142, 0.063, 9.235], [-3.381, 0.437, 9.321], [-6.82, 0.783, 9.404], [-6.284, 2.701, 9.423], [-6.722, -2.732, 9.464], [-3.49, 2.471, 9.49], [-1.493, -0.235, 9.661], [-5.116, -0.334, 9.748], [-4.864, 3.292, 10.516], [-6.176, -1.512, 10.753], [-0.871, 1.018, 11.146], [-8.072, 0.108, 11.625], [-3.99, -2.543, 11.884], [-2.461, 2.776, 11.918], [-3.312, 0.126, 11.996], [-4.875, 2.108, 13.077], [-0.822, -0.558, 13.106], [-6.43, -3.111, 13.136], [-5.722, -0.484, 13.171], [-2.437, 1.38, 14.3], [-8.14, -1.211, 14.252], [-3.261, -1.258, 14.339], [-7.335, 1.374, 14.297], [-6.497, -4.556, 15.517], [-5.69, -1.932, 15.524], [-4.059, 3.288, 15.514], [-4.858, 0.69, 15.522], [-7.32, -0.033, 16.694], [-6.508, 2.578, 16.708], [-1.651, 2.586, 16.69], [-2.453, -0.03, 16.704], [-4.068, 1.869, 17.906], [-3.255, 4.482, 17.906], [-4.878, -0.742, 17.902], [-5.69, -3.354, 17.9], [-1.632, 1.164, 19.108], [-7.297, -1.449, 19.116], [-2.444, -1.446, 19.104], [-6.496, 1.16, 19.111], [-8.931, 0.461, 20.291], [-4.891, -2.148, 20.302], [-3.268, 3.071, 20.289], [-4.081, 0.451, 20.291], [-5.698, 2.377, 21.467], [-1.634, -0.271, 21.526], [-6.473, -0.259, 21.537], [-7.31, -2.876, 21.486]]}, "structure_relaxed_in_r2scan": {"lattice_angstrom": [[-3.239, 5.226, 0.0], [-6.478, -5.226, 0.0], [2.313, -0.331, 36.395]], "species": ["Pd", "Pd", "Pd", "Pd", "Pd", "Pd", "Pd", "Pd", "Zn", "Zn", "Ta", "Zn", "O", "O", "O", "O", "O", "Zn", "O", "Zn", "Zn", "Zn", "O", "O", "Zn", "O", "Zn", "O", "O", "O", "Zn", "Zn", "Zn", "Zn", "O", "Zn", "O", "Zn", "O", "Zn", "O", "Zn", "O", "Zn", "O", "Zn", "O", "Zn", "O", "Zn", "O", "Zn", "O", "Zn", "O", "Zn", "O", "Zn", "O", "Zn", "O", "Zn", "O", "Zn", "O", "Zn", "O", "Zn", "O", "Zn", "O", "Zn", "O", "Zn", "O", "Zn", "O", "Zn", "O", "Zn", "O", "Zn", "Zn", "Zn", "O", "O", "O", "Zn", "O", "O", "O", "Zn", "Zn", "Zn", "Zn", "Zn", "O", "O", "O", "O", "O", "Ta", "Ta", "Zn", "Pd", "Pd", "Pd", "Pd", "Pd", "Pd", "Pd", "Pd", "Ta", "Ta", "Ta", "Ta", "Pd", "Pd", "Pd", "Pd", "Pd", "Pd", "Pd", "Pd", "Ta", "Ta", "Ta", "Ta", "Pd", "Pd", "Pd", "Pd", "Pd", "Pd", "Pd", "Pd", "Ta", "Ta", "Ta", "Ta"], "cartesian_positions_angstrom": [[-1.591, -0.557, -13.724], [-5.653, 1.972, -13.719], [-7.262, -3.174, -13.698], [-6.415, -0.62, -13.6], [-8.044, 1.339, -12.547], [-8.83, -1.363, -12.483], [-3.176, 1.252, -12.445], [-4.02, -1.286, -12.436], [-4.77, 3.235, -11.772], [-0.662, 0.652, -11.556], [-4.687, 0.334, -10.364], [-8.039, -0.066, -10.415], [-8.044, -1.983, -10.181], [-4.819, -1.557, -9.968], [-4.843, 2.425, -10.033], [-6.394, -4.541, -9.488], [-6.445, 0.565, -9.401], [-6.423, -2.6, -9.394], [-3.221, 0.51, -9.25], [-3.35, -2.592, -9.241], [-3.044, 2.606, -9.241], [-3.269, 5.253, -7.633], [-6.467, -2.017, -7.466], [-3.241, 3.262, -7.43], [-6.485, -0.062, -7.454], [-3.244, -2.035, -7.392], [-3.214, -0.079, -7.348], [-8.116, 0.59, -6.59], [-1.592, 0.632, -6.555], [-4.867, 0.603, -6.543], [-1.609, 2.619, -6.524], [-4.831, 2.581, -6.512], [-4.891, -2.665, -6.501], [-4.863, -0.003, -4.651], [-4.86, -1.981, -4.662], [-1.608, 0.006, -4.672], [-4.858, 3.252, -4.664], [-8.104, 0.006, -4.689], [-8.095, -1.974, -4.664], [-6.478, -2.605, -3.74], [-6.478, -4.585, -3.74], [-3.239, -2.605, -3.74], [-6.478, 0.64, -3.74], [-3.239, 2.62, -3.74], [-3.239, 0.64, -3.74], [-3.239, 0.008, -1.87], [-3.239, -1.973, -1.87], [-6.478, -5.218, -1.87], [-3.239, 3.253, -1.87], [-6.478, 0.008, -1.87], [-6.478, -1.973, -1.87], [-4.858, -2.605, -0.935], [-8.097, 0.64, -0.935], [-4.858, 2.62, -0.935], [-4.858, 0.64, -0.935], [-8.097, -2.605, -0.935], [-1.619, 0.64, -0.935], [-1.619, 0.008, 0.935], [-4.858, 3.253, 0.935], [-8.097, 0.008, 0.935], [-8.097, -1.973, 0.935], [-4.858, 0.008, 0.935], [-4.858, -1.973, 0.935], [-3.239, -2.605, 1.87], [-6.478, 0.64, 1.87], [-3.239, 2.62, 1.87], [-3.239, 0.64, 1.87], [-6.478, -2.605, 1.87], [-6.478, -4.585, 1.87], [-6.478, -5.218, 3.74], [-3.239, 3.253, 3.74], [-6.478, 0.008, 3.74], [-6.478, -1.973, 3.74], [-3.239, 0.008, 3.74], [-3.239, -1.973, 3.74], [-4.856, 2.604, 4.649], [-4.861, 0.63, 4.668], [-8.097, -2.625, 4.66], [-1.616, 0.631, 4.67], [-4.863, -2.596, 4.675], [-8.094, 0.652, 4.635], [-8.027, -0.051, 6.46], [-1.586, -0.007, 6.546], [-4.917, 0.016, 6.555], [-4.823, 3.244, 6.53], [-4.911, -1.965, 6.571], [-8.087, -2.029, 6.57], [-3.239, -2.536, 7.373], [-3.243, 0.587, 7.386], [-6.393, -4.683, 7.388], [-6.516, 0.717, 7.409], [-3.237, 2.576, 7.448], [-6.485, -2.701, 7.478], [-9.153, 0.2, 9.249], [-3.364, 0.409, 9.329], [-6.788, 0.784, 9.42], [-6.248, 2.701, 9.399], [-6.7, -2.757, 9.446], [-3.497, 2.429, 9.482], [-1.473, -0.25, 9.656], [-5.111, -0.352, 9.749], [-4.839, 3.271, 10.539], [-6.154, -1.552, 10.766], [-0.928, 0.982, 11.189], [-8.03, 0.105, 11.586], [-3.998, -2.519, 11.908], [-2.438, 2.792, 11.92], [-3.308, 0.126, 12.006], [-4.872, 2.09, 13.038], [-0.787, -0.593, 13.101], [-6.404, -3.138, 13.118], [-5.708, -0.497, 13.159], [-2.417, 1.38, 14.288], [-8.124, -1.22, 14.259], [-3.237, -1.264, 14.326], [-7.309, 1.367, 14.302], [-6.507, -4.562, 15.512], [-5.687, -1.938, 15.514], [-4.065, 3.281, 15.509], [-4.851, 0.688, 15.503], [-7.322, -0.031, 16.705], [-6.505, 2.577, 16.713], [-1.657, 2.583, 16.702], [-2.454, -0.026, 16.711], [-4.085, 1.872, 17.918], [-3.278, 4.497, 17.912], [-4.896, -0.728, 17.9], [-5.71, -3.333, 17.897], [-1.664, 1.174, 19.119], [-7.332, -1.435, 19.112], [-2.481, -1.432, 19.111], [-6.529, 1.174, 19.114], [-8.956, 0.482, 20.292], [-4.926, -2.118, 20.31], [-3.303, 3.094, 20.299], [-4.12, 0.467, 20.313], [-5.756, 2.395, 21.454], [-1.68, -0.238, 21.588], [-6.548, -0.241, 21.603], [-7.36, -2.84, 21.486]]}}, {"contact_face": "(011)", "contact_strains_percent": [2.8, -1.4], "area_angstrom2": 67.7, "formula": "O64Pd41Ta20Zn64", "electron_barrier_eV": -0.02, "hole_barrier_eV": 2.52, "interface_energy_J_per_m2": 1.15, "rough_electron_barriers_at_the_semiconductors_upper_and_lower_faces_from_the_field_in_its_middle_eV": [-0.4, 0.35], "k_mesh": [4, 4, 1], "largest_force_eV_per_angstrom": 0.025, "relaxation_settled": true, "thickest_mixed_layer_angstrom": 2.2, "contact_atoms": 61, "contact_atoms_over_3.6_angstrom_from_the_semiconductors": 34, "structure_from_the_learned_potential": {"lattice_angstrom": [[-6.478, 0.0, 0.0], [-3.239, -10.451, 0.0], [2.321, 4.419, 37.147]], "species": ["Pd", "Pd", "Pd", "Pd", "Pd", "Pd", "Pd", "Pd", "Pd", "Pd", "Zn", "Ta", "Zn", "Ta", "Zn", "Zn", "O", "O", "O", "Zn", "O", "O", "O", "O", "Zn", "Zn", "O", "Zn", "O", "Zn", "Zn", "O", "Zn", "O", "Zn", "O", "O", "O", "O", "O", "Zn", "Zn", "Zn", "Zn", "Zn", "O", "Zn", "O", "Zn", "O", "Zn", "O", "Zn", "O", "Zn", "O", "Zn", "O", "Zn", "O", "Zn", "O", "Zn", "O", "Zn", "O", "Zn", "O", "Zn", "O", "Zn", "O", "Zn", "O", "Zn", "O", "Zn", "O", "Zn", "O", "Zn", "O", "Zn", "O", "Zn", "O", "Zn", "O", "Zn", "O", "Zn", "O", "Zn", "O", "Zn", "O", "Zn", "O", "Zn", "O", "Zn", "O", "Zn", "O", "Zn", "O", "Zn", "O", "Zn", "Zn", "Zn", "Zn", "O", "O", "O", "O", "Zn", "O", "Zn", "Zn", "O", "O", "Zn", "O", "O", "Zn", "O", "Zn", "O", "Zn", "Zn", "O", "O", "O", "Ta", "O", "O", "Zn", "Zn", "Ta", "Pd", "Ta", "Zn", "Zn", "Pd", "Pd", "Pd", "Pd", "Pd", "Pd", "Pd", "Pd", "Pd", "Pd", "Ta", "Ta", "Ta", "Ta", "Ta", "Pd", "Pd", "Pd", "Pd", "Pd", "Pd", "Pd", "Pd", "Pd", "Pd", "Ta", "Ta", "Ta", "Ta", "Ta", "Pd", "Pd", "Pd", "Pd", "Pd", "Pd", "Pd", "Pd", "Pd", "Pd", "Ta", "Ta", "Ta", "Ta", "Ta"], "cartesian_positions_angstrom": [[-5.152, -8.26, -13.723], [-4.148, -0.109, -13.613], [-3.211, -6.218, -13.534], [-5.934, -2.167, -13.462], [-1.314, -4.172, -13.385], [-7.734, -8.001, -12.554], [-2.045, -1.702, -12.428], [-5.835, -5.888, -12.443], [-3.975, -3.809, -12.375], [-3.351, -10.062, -12.397], [-5.91, -9.714, -11.906], [-3.693, -7.715, -11.532], [-1.935, -5.385, -11.178], [-6.412, -3.095, -10.762], [-4.838, -0.091, -10.536], [-4.63, -5.353, -10.29], [-8.557, -7.351, -10.299], [-4.923, -2.126, -10.204], [-1.439, -2.191, -10.072], [-1.392, -0.181, -10.07], [-4.798, -7.408, -9.952], [-6.333, -4.558, -9.556], [-6.453, -9.944, -9.445], [-3.042, -4.71, -9.422], [-6.679, -7.949, -9.408], [-3.21, -2.773, -9.283], [-9.52, -10.015, -9.177], [-3.192, -8.161, -8.804], [-6.553, -7.19, -7.602], [-6.482, -5.164, -7.548], [-3.185, -5.237, -7.493], [-3.237, -2.033, -7.505], [-3.251, -0.061, -7.471], [-6.472, -2.081, -7.376], [-6.433, -0.205, -7.277], [-3.256, -7.186, -7.238], [-4.841, -4.656, -6.613], [-4.872, -9.816, -6.576], [-1.59, -4.625, -6.569], [-8.05, -9.811, -6.517], [-4.868, -2.662, -6.541], [-1.6, -2.632, -6.53], [-4.982, -7.837, -6.506], [-8.04, -7.843, -6.443], [-1.618, -5.196, -4.664], [-8.088, -7.176, -4.636], [-4.857, -5.208, -4.683], [-4.876, -7.194, -4.674], [-8.091, -10.474, -4.634], [-4.849, -1.995, -4.675], [-4.862, -10.45, -4.667], [-1.629, -1.975, -4.667], [-3.239, -7.831, -3.74], [-3.239, -9.811, -3.74], [-6.478, -7.831, -3.74], [-6.478, -9.811, -3.74], [-6.478, -2.605, -3.74], [-6.478, -4.585, -3.74], [-3.239, -2.605, -3.74], [-3.239, -4.585, -3.74], [-6.478, -5.218, -1.87], [-6.478, -7.198, -1.87], [-3.239, -5.218, -1.87], [-3.239, -7.198, -1.87], [-6.478, -10.444, -1.87], [-3.239, -1.973, -1.87], [-3.239, -10.444, -1.87], [-6.478, -1.973, -1.87], [-8.097, -7.831, -0.935], [-8.097, -9.811, -0.935], [-4.858, -7.831, -0.935], [-4.858, -9.811, -0.935], [-4.858, -2.605, -0.935], [-4.858, -4.585, -0.935], [-1.619, -2.605, -0.935], [-1.619, -4.585, -0.935], [-4.858, -5.218, 0.935], [-4.858, -7.198, 0.935], [-1.619, -5.218, 0.935], [-8.097, -7.198, 0.935], [-4.858, -10.444, 0.935], [-1.619, -1.973, 0.935], [-8.097, -10.444, 0.935], [-4.858, -1.973, 0.935], [-6.478, -7.831, 1.87], [-6.478, -9.811, 1.87], [-3.239, -7.831, 1.87], [-3.239, -9.811, 1.87], [-3.239, -2.605, 1.87], [-3.239, -4.585, 1.87], [-6.478, -2.605, 1.87], [-6.478, -4.585, 1.87], [-3.239, -5.218, 3.74], [-3.239, -7.198, 3.74], [-6.478, -5.218, 3.74], [-6.478, -7.198, 3.74], [-3.239, -10.444, 3.74], [-6.478, -1.973, 3.74], [-6.478, -10.444, 3.74], [-3.239, -1.973, 3.74], [-4.857, -7.852, 4.626], [-4.855, -9.824, 4.691], [-8.099, -7.838, 4.636], [-8.101, -9.816, 4.697], [-1.615, -2.623, 4.624], [-1.621, -4.604, 4.696], [-4.86, -2.599, 4.654], [-4.859, -4.582, 4.687], [-4.848, -5.255, 6.505], [-4.872, -0.012, 6.537], [-1.652, -5.239, 6.533], [-1.613, -0.039, 6.533], [-4.86, -7.229, 6.523], [-1.55, -2.01, 6.509], [-8.129, -7.219, 6.557], [-4.859, -1.993, 6.578], [-6.498, -7.916, 7.339], [-6.47, -9.849, 7.44], [-3.197, -2.612, 7.399], [-3.248, -7.93, 7.406], [-6.48, -4.589, 7.465], [-3.261, -4.596, 7.489], [-6.463, -2.628, 7.448], [-3.252, -9.902, 7.556], [-2.901, -1.935, 9.152], [-6.459, -5.19, 9.26], [-3.52, -7.046, 9.237], [-3.348, -0.114, 9.306], [-6.376, -7.187, 9.259], [-3.349, -5.006, 9.361], [-6.352, -0.066, 9.443], [-6.413, -2.05, 9.838], [-8.037, -9.615, 10.04], [-4.819, -9.635, 10.148], [-4.885, -7.784, 10.25], [-1.631, -5.043, 10.259], [-4.962, -4.383, 10.328], [-1.977, -2.332, 10.706], [-7.85, -8.006, 10.989], [-5.684, -2.942, 11.37], [-3.924, -1.308, 12.086], [-7.884, -5.327, 12.14], [-5.299, -9.735, 12.402], [-3.342, -7.403, 12.46], [-5.906, -7.161, 12.722], [-1.747, -2.94, 13.068], [-3.805, -4.953, 13.071], [-6.451, -0.885, 13.178], [-7.784, -9.293, 13.245], [-6.35, -4.713, 14.169], [-4.529, -2.632, 14.313], [-8.301, -6.772, 14.344], [-3.876, -8.907, 14.378], [-2.557, -0.602, 14.433], [-7.039, -2.307, 15.492], [-2.511, -4.321, 15.423], [-4.471, -6.397, 15.358], [-6.389, -8.497, 15.41], [-5.122, -0.208, 15.488], [-5.048, -4.017, 16.63], [-6.968, -6.066, 16.599], [-8.92, -8.199, 16.622], [-4.383, -10.301, 16.662], [-3.113, -1.956, 16.683], [-3.099, -5.726, 17.733], [-5.033, -7.799, 17.72], [-6.963, -9.89, 17.728], [-5.674, -1.547, 17.787], [-1.155, -3.645, 17.785], [-1.733, -1.194, 18.93], [-3.7, -3.316, 18.955], [-5.652, -5.405, 18.93], [-7.589, -7.469, 18.91], [-3.024, -9.548, 18.941], [-6.227, -2.944, 20.092], [-1.734, -5.042, 20.113], [-3.662, -7.135, 20.101], [-5.586, -9.216, 20.086], [-4.271, -0.828, 20.075], [-4.312, -4.685, 21.253], [-6.293, -6.786, 21.235], [-8.19, -8.857, 21.295], [-0.37, -0.449, 21.26], [-2.297, -2.512, 21.2], [-2.951, -0.108, 22.437], [-4.871, -2.172, 22.342], [-6.81, -4.314, 22.355], [-2.344, -6.433, 22.421], [-4.275, -8.503, 22.427]]}, "structure_relaxed_in_r2scan": {"lattice_angstrom": [[-6.478, 0.0, 0.0], [-3.239, -10.451, 0.0], [2.362, 4.38, 37.133]], "species": ["Pd", "Pd", "Pd", "Pd", "Pd", "Pd", "Pd", "Pd", "Pd", "Pd", "Zn", "Ta", "Zn", "Ta", "Zn", "Zn", "O", "O", "O", "Zn", "O", "O", "O", "O", "Zn", "Zn", "O", "Zn", "O", "Zn", "Zn", "O", "Zn", "O", "Zn", "O", "O", "O", "O", "O", "Zn", "Zn", "Zn", "Zn", "Zn", "O", "Zn", "O", "Zn", "O", "Zn", "O", "Zn", "O", "Zn", "O", "Zn", "O", "Zn", "O", "Zn", "O", "Zn", "O", "Zn", "O", "Zn", "O", "Zn", "O", "Zn", "O", "Zn", "O", "Zn", "O", "Zn", "O", "Zn", "O", "Zn", "O", "Zn", "O", "Zn", "O", "Zn", "O", "Zn", "O", "Zn", "O", "Zn", "O", "Zn", "O", "Zn", "O", "Zn", "O", "Zn", "O", "Zn", "O", "Zn", "O", "Zn", "O", "Zn", "Zn", "Zn", "Zn", "O", "O", "O", "O", "Zn", "O", "Zn", "Zn", "O", "O", "Zn", "O", "O", "Zn", "O", "Zn", "O", "Zn", "Zn", "O", "O", "O", "Ta", "O", "O", "Zn", "Zn", "Ta", "Pd", "Ta", "Zn", "Zn", "Pd", "Pd", "Pd", "Pd", "Pd", "Pd", "Pd", "Pd", "Pd", "Pd", "Ta", "Ta", "Ta", "Ta", "Ta", "Pd", "Pd", "Pd", "Pd", "Pd", "Pd", "Pd", "Pd", "Pd", "Pd", "Ta", "Ta", "Ta", "Ta", "Ta", "Pd", "Pd", "Pd", "Pd", "Pd", "Pd", "Pd", "Pd", "Pd", "Pd", "Ta", "Ta", "Ta", "Ta", "Ta"], "cartesian_positions_angstrom": [[-5.16, -8.243, -13.735], [-4.205, -0.126, -13.572], [-3.222, -6.224, -13.574], [-5.966, -2.166, -13.417], [-1.327, -4.169, -13.438], [-7.751, -7.989, -12.575], [-2.069, -1.715, -12.452], [-5.827, -5.881, -12.44], [-3.968, -3.818, -12.404], [-3.389, -10.052, -12.389], [-5.923, -9.69, -11.93], [-3.7, -7.684, -11.546], [-1.906, -5.425, -11.296], [-6.343, -3.073, -10.758], [-4.86, -0.064, -10.564], [-4.59, -5.325, -10.308], [-8.545, -7.328, -10.278], [-4.901, -2.095, -10.128], [-1.418, -2.194, -10.114], [-1.394, -0.17, -10.108], [-4.8, -7.358, -9.939], [-6.285, -4.538, -9.541], [-6.462, -9.913, -9.444], [-3.038, -4.68, -9.383], [-6.686, -7.918, -9.437], [-3.172, -2.755, -9.292], [-9.547, -9.975, -9.168], [-3.219, -8.111, -8.826], [-6.555, -7.174, -7.599], [-6.48, -5.144, -7.594], [-3.183, -5.23, -7.505], [-3.223, -2.007, -7.493], [-3.253, -0.033, -7.508], [-6.47, -2.049, -7.325], [-6.433, -0.17, -7.306], [-3.257, -7.178, -7.219], [-4.844, -4.647, -6.604], [-4.881, -9.798, -6.568], [-1.58, -4.618, -6.561], [-8.044, -9.798, -6.508], [-4.851, -2.653, -6.556], [-1.605, -2.627, -6.528], [-4.987, -7.819, -6.518], [-8.039, -7.83, -6.453], [-1.616, -5.199, -4.679], [-8.088, -7.176, -4.623], [-4.859, -5.206, -4.701], [-4.877, -7.192, -4.66], [-8.09, -10.476, -4.653], [-4.847, -1.995, -4.662], [-4.864, -10.445, -4.688], [-1.63, -1.969, -4.646], [-3.239, -7.831, -3.74], [-3.239, -9.811, -3.74], [-6.478, -7.831, -3.74], [-6.478, -9.811, -3.74], [-6.478, -2.605, -3.74], [-6.478, -4.585, -3.74], [-3.239, -2.605, -3.74], [-3.239, -4.585, -3.74], [-6.478, -5.218, -1.87], [-6.478, -7.198, -1.87], [-3.239, -5.218, -1.87], [-3.239, -7.198, -1.87], [-6.478, -10.444, -1.87], [-3.239, -1.973, -1.87], [-3.239, -10.444, -1.87], [-6.478, -1.973, -1.87], [-8.097, -7.831, -0.935], [-8.097, -9.811, -0.935], [-4.858, -7.831, -0.935], [-4.858, -9.811, -0.935], [-4.858, -2.605, -0.935], [-4.858, -4.585, -0.935], [-1.619, -2.605, -0.935], [-1.619, -4.585, -0.935], [-4.858, -5.218, 0.935], [-4.858, -7.198, 0.935], [-1.619, -5.218, 0.935], [-8.097, -7.198, 0.935], [-4.858, -10.444, 0.935], [-1.619, -1.973, 0.935], [-8.097, -10.444, 0.935], [-4.858, -1.973, 0.935], [-6.478, -7.831, 1.87], [-6.478, -9.811, 1.87], [-3.239, -7.831, 1.87], [-3.239, -9.811, 1.87], [-3.239, -2.605, 1.87], [-3.239, -4.585, 1.87], [-6.478, -2.605, 1.87], [-6.478, -4.585, 1.87], [-3.239, -5.218, 3.74], [-3.239, -7.198, 3.74], [-6.478, -5.218, 3.74], [-6.478, -7.198, 3.74], [-3.239, -10.444, 3.74], [-6.478, -1.973, 3.74], [-6.478, -10.444, 3.74], [-3.239, -1.973, 3.74], [-4.857, -7.851, 4.644], [-4.854, -9.824, 4.678], [-8.1, -7.833, 4.656], [-8.102, -9.812, 4.684], [-1.608, -2.618, 4.652], [-1.621, -4.602, 4.682], [-4.868, -2.592, 4.691], [-4.86, -4.577, 4.675], [-4.864, -5.234, 6.521], [-4.878, -0.004, 6.548], [-1.636, -5.212, 6.547], [-1.608, -0.042, 6.543], [-4.865, -7.21, 6.512], [-1.517, -2.01, 6.515], [-8.127, -7.199, 6.552], [-4.878, -1.988, 6.596], [-6.5, -7.907, 7.364], [-6.469, -9.838, 7.412], [-3.193, -2.59, 7.407], [-3.248, -7.909, 7.429], [-6.481, -4.556, 7.482], [-3.261, -4.569, 7.459], [-6.466, -2.579, 7.607], [-3.255, -9.881, 7.542], [-2.792, -1.886, 9.119], [-6.468, -5.182, 9.286], [-3.548, -6.998, 9.203], [-3.356, -0.104, 9.309], [-6.375, -7.169, 9.241], [-3.357, -4.983, 9.346], [-6.356, -0.052, 9.468], [-6.337, -2.046, 9.788], [-8.037, -9.565, 9.986], [-4.826, -9.614, 10.119], [-4.887, -7.765, 10.25], [-1.655, -4.96, 10.248], [-4.955, -4.36, 10.31], [-1.944, -2.27, 10.726], [-7.87, -7.99, 11.017], [-5.66, -2.936, 11.403], [-3.898, -1.298, 12.088], [-7.877, -5.343, 12.116], [-5.32, -9.674, 12.437], [-3.336, -7.416, 12.473], [-5.901, -7.124, 12.699], [-1.78, -2.975, 13.063], [-3.822, -4.956, 13.037], [-6.493, -0.907, 13.125], [-7.801, -9.281, 13.246], [-6.354, -4.715, 14.148], [-4.548, -2.634, 14.299], [-8.298, -6.754, 14.348], [-3.879, -8.913, 14.385], [-2.563, -0.608, 14.419], [-7.049, -2.301, 15.468], [-2.523, -4.333, 15.432], [-4.471, -6.4, 15.336], [-6.38, -8.526, 15.404], [-5.136, -0.204, 15.479], [-5.068, -4.028, 16.627], [-6.963, -6.064, 16.593], [-8.911, -8.2, 16.61], [-4.384, -10.302, 16.668], [-3.13, -1.962, 16.679], [-3.106, -5.735, 17.72], [-5.031, -7.804, 17.707], [-6.962, -9.906, 17.719], [-5.683, -1.558, 17.781], [-1.174, -3.636, 17.8], [-1.722, -1.192, 18.914], [-3.711, -3.338, 18.946], [-5.666, -5.42, 18.936], [-7.572, -7.464, 18.897], [-2.989, -9.541, 18.923], [-6.212, -2.962, 20.096], [-1.731, -5.062, 20.121], [-3.654, -7.153, 20.075], [-5.572, -9.227, 20.056], [-4.254, -0.84, 20.066], [-4.305, -4.712, 21.257], [-6.28, -6.807, 21.233], [-8.168, -8.866, 21.271], [-0.359, -0.456, 21.225], [-2.295, -2.524, 21.158], [-2.911, -0.124, 22.448], [-4.857, -2.179, 22.347], [-6.812, -4.358, 22.365], [-2.341, -6.461, 22.428], [-4.279, -8.493, 22.39]]}}], "notes_on_the_results": {"notes": ["at electron barriers under 0.37 eV the Fermi level is inside r²SCAN's own conduction band, whose electrons may hold the barrier up", "in 1 of its 2 cells the two crystals have mixed, so the interface isn't abrupt: the barrier there is that of the mixed layer found, and not of the contact's own crystal and face, and the interface energy includes the heat of that reaction, as far as this thin cell and short search let it go", "the search could add or remove atoms at the chemical potentials given, as if from a reservoir, and the interface energy includes what that gained; had the two crystals been their only source, with pure elements left over, the same cells would give 1.06 J/m², or less if those elements reacted in turn"]}, "run_times": ["structure search with the learned potential PET-MAD, 2 runs (140 to 189 atoms): 811 to 847 s each on 16 vCPUs (AMD EPYC).", "r²SCAN relaxation in our DFT code, 2 runs (140 to 189 atoms): 157 to 614 s each on 16 vCPUs (AMD EPYC, Intel Xeon).", "r²SCAN single point in our DFT code (140 atoms): 1,046 s on 16 vCPUs (Intel Xeon).", "r²SCAN single point in our DFT code (189 atoms): 329 s on 16 vCPUs (AMD EPYC)."]}